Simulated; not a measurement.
{"formula": "BaMnSnSe4", "space_group": "Fdd2", "property": "band gap", "method": {"name": "HSE06, without phonons or spin–orbit coupling, but for the values that name the coupling", "program": "dft", "known_error": "In our tests on eight chalcogenides of divalent manganese, HSE06 missed the measured gap by 0.3 eV on average, and was about 1 eV too narrow in the one oxide."}, "notes": ["Excitations within a partly filled d shell can absorb light far below this gap.", "That is with the moments along c, and is only an estimate, since a magnet's band edges may be other states in the two methods.", "The remaining notes are on the crystal's structure and ground state.", "r²SCAN+rVV10 can choose the wrong magnetic order, or give one to a crystal that really has none."], "values": {"band_gap_eV": 2.61, "gap_type": "direct", "valence_top_at": "Γ", "conduction_bottom_at": "Γ", "least_direct_gap_eV": 2.61, "band_gap_with_spin_orbit_eV": 2.54}, "structure": {"cell": {"a": 22.345, "b": 22.747, "c": 13.416}, "sites": [["Ba", "8a", 0, 0, 0], ["Ba", "8a", 0, 0, 0.4985], ["Ba", "16b", 0.0009, 0.2479, 0.9989], ["Mn", "16b", 0.0732, 0.3743, 0.288], ["Mn", "16b", 0.1126, 0.3762, 0.7525], ["Sn", "16b", 0.0692, 0.1252, 0.2073], ["Sn", "16b", 0.1148, 0.1246, 0.7487], ["Se", "16b", 0.0301, 0.1236, 0.8723], ["Se", "16b", 0.033, 0.3756, 0.6219], ["Se", "16b", 0.0418, 0.3743, 0.1086], ["Se", "16b", 0.044, 0.1264, 0.3902], ["Se", "16b", 0.1234, 0.2108, 0.6283], ["Se", "16b", 0.1238, 0.0388, 0.1286], ["Se", "16b", 0.1244, 0.0401, 0.625], ["Se", "16b", 0.1243, 0.2105, 0.126]], "relaxed_in": "r²SCAN+rVV10", "starting_structure": "a measured one from the Crystallography Open Database"}, "ground_state": {"method": "r²SCAN+rVV10", "program": "dft", "energy_above_hull_meV_per_atom": 0, "band_gap_eV": 1.83, "band_gap_with_spin_orbit_eV": 1.77, "magnetic_order": "antiferromagnetic"}, "notes_on_the_results": {"notes": ["The gap with spin–orbit coupling is HSE06's, less the 0.07 eV that the coupling takes from the gap in r²SCAN+rVV10 on this structure."]}, "run_times": {"this_property": ["HSE06 single point with band energies (56 atoms, 4 k-points, bands at 1 k-point, spin-polarised): 8.0 min on 32 vCPUs (Intel Xeon)."]}}